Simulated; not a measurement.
{"formula": "Sr2Zn17", "space_group": "R-3m", "property": "core-level shift in X-ray photoemission", "of": {"line": "Zn 2p", "reference": "zinc, in space group 194"}, "method": {"name": "r²SCAN without spin–orbit coupling, with a core electron lifted to the Fermi level on one atom in a supercell of 38 atoms, and the valence electrons relaxed (ΔSCF). Our own script subtracts the reference crystal's result", "program": "VASP 6.6.1", "known_error": "In our tests on 43 lines of metals it missed the measured shifts by 0.3 eV on average, and Pd's and Pt's in intermetallics were about 0.6 too high."}, "notes": ["The sites of Zn are numbered as the structure lists them, and a value without a site is the mean over its atoms.", "A positive shift is a higher binding energy than the reference's. The initial-state part is from the level's depth in the ground state, and the screening part is positive where the hole is screened less well than in the reference. Satellites, vibrations and surfaces are left out.", "The level's depth is from the crystal's own cell, and the screening part from two runs of the supercell with the same settings, with the hole and without. There the hole's atom is a species of its own, and the others may have softer PAW files.", "The reference was calculated at its measured structure."], "values": {"binding_energy_from_the_fermi_level_eV": 1021.6, "binding_energy_shift_eV": -0.2, "initial_state_part_eV": -0.13, "screening_part_eV": -0.07, "binding_energy_from_the_fermi_level_by_site_eV": {"Zn1": 1021.54, "Zn2": 1021.71, "Zn3": 1021.59, "Zn4": 1021.58}, "binding_energy_shift_by_site_eV": {"Zn1": -0.26, "Zn2": -0.09, "Zn3": -0.21, "Zn4": -0.22}, "initial_state_part_by_site_eV": {"Zn1": -0.23, "Zn2": 0.01, "Zn3": -0.14, "Zn4": -0.16}, "screening_part_by_site_eV": {"Zn1": -0.03, "Zn2": -0.1, "Zn3": -0.07, "Zn4": -0.07}, "counted_from": "the Fermi level", "reference_counted_from": "the Fermi level"}, "structure": {"cell": {"a": 9.068, "c": 13.224}, "sites": [["Sr", "6c", 0, 0, 0.3397], ["Zn", "6c", 0, 0, 0.0982], ["Zn", "9d", 0.5, 0, 0.5], ["Zn", "18f", 0.2887, 0, 0], ["Zn", "18h", 0.1657, 0.8343, 0.4896]], "relaxed_in": "r²SCAN", "starting_structure": "a calculated one from the Alexandria database"}, "ground_state": {"method": "r²SCAN", "program": "our DFT code", "energy_above_hull_meV_per_atom": 42, "magnetic_order": "none"}, "run_times": {"this_property": ["VASP, r²SCAN ground state with its core levels, 2 runs: 24 s (2 atoms, 8,750 k-points) and 6.2 min (19 atoms, 400 k-points) on 16 vCPUs (AMD EPYC).", "VASP, r²SCAN ΔSCF core-level binding energy from a ground state and a core-hole run, 5 runs: from 4.3 min (36 atoms, 4×4×4 k-mesh) to 13 min (38 atoms, 50 k-points) on 16 vCPUs, summing to 51 min.", "Together these used 15 vCPU-hours.", "Its runs, timed or not, include those on its reference."]}}